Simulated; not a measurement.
{"material": "Ruddlesden–Popper Sr₃Ti₂O₇, as a (001) film at −0.5% biaxial strain", "wanted": "its permittivity, soft modes and gap, as a capacitor's dielectric", "series": ["Ruddlesden–Popper Sr₃Ti₂O₇, as a (001) film under biaxial strain: the strain changes", "Ruddlesden–Popper Srₙ₊₁TiₙO₃ₙ₊₁, as a (001) film at −0.5% biaxial strain: n changes"], "method": "Plane-wave PAW DFT in VASP 6.6.1 (a patched build, r10), at 0 K and without spin, in a neutral periodic cell, Sr₆Ti₄O₁₄. It has a cutoff of 600 eV, mostly the GW potentials, a correction for Pulay stress, and 16 k-points, moved a quarter of a step off Γ. The learned potential PET-MAD searched for distortions from 33 shaken starts, and PBEsol relaxed its lowest minimum. Each functional relaxed the atoms and the lattice itself, and went on downhill wherever a vibration at Γ was unstable, alone or with a strain, whose stiffness was taken from the learned potential. So only distortions with this cell's period were tried. The film is a bulk cell with no surfaces, which can stretch and shear out of its plane. Its strain is counted from the stress-free cell's lattice in the same functional, made tetragonal at its own volume, and is positive in tension. Force constants are by central differences: along all 69 directions in PBEsol, and along the soft and polar ones (16 in r²SCAN+rVV10 and 16 in the LDA) in the others, with PBEsol's between the rest. Optical permittivities and Born charges are by perturbation theory, which VASP doesn't have for meta-GGAs. So each permittivity that is labelled r²SCAN+rVV10 has that functional's structure and forces, but PBEsol's optical part and Born charges on that structure. For fields of 1 MV/cm, the atoms are relaxed at fixed strain under the field's forces on their zero-field Born charges, with the symmetry that the field leaves. Gaps are on a finer mesh through Γ. A hybrid's is for the r²SCAN+rVV10 structure, as PBEsol's gap there plus the hybrid's change from it on a coarse mesh. The dielectric-dependent hybrid is PBE0 with its share of exact exchange set to 1 over PBEsol's mean optical permittivity there.", "definitions": "Permittivities are relative and at fixed strain, for one domain with classical ions at 0 K, and have no part from moving walls, hopping defects or carriers. a, b and c are the conventional axes of the ideal Ruddlesden–Popper structure, as this cell deforms them. Where it shears them, values along a, b and c are along the three perpendicular directions that lie nearest to them. A mean is a third of the trace. A numerical range is for every force constant being 0.1 eV/Å² stiffer or softer, and a permittivity is given as over a value where a direction that carries a dipole is too flat to resolve. The permittivity between two fields is the change in electric displacement over the change in field, each applied to the relaxed cell. An axis's soft mode is the lowest transverse vibration that gives at least a tenth of the ions' permittivity along it, or else the one that gives most. Where several give about a tenth, a slight change in the forces can change which that is. Even with no strain, a film's plane can split equal vibrations, and so their share. A negative frequency is an imaginary one. A polar distortion is one that allows a polarisation which the ions on their ideal sites wouldn't, and may be only a dopant's off-centring. Shifts are from the nearest ideal sites, less the anions' mean shift. Their polarisation has no part from the electrons, and includes that of the atoms that move around a dopant or vacancy, which isn't ferroelectricity. Space groups hold within 0.012 Å, and coordinations are Hoppe's effective ones. A cell's framework is the bonds of the cations on Ti's sites, up to 1.3 times each one's mean length. The cell counts as its phase while it keeps most of the ideal framework's bonds, gains few others, and keeps roughly its shape, so it may be tilted, distorted, or rebuilt around a dopant.", "known_errors": ["Against measurements, where the first method is judged by marks that were set beforehand. In these checks alone, a cell with any polar distortion counts as having a 1/ε of 0, since none of the measured crystals is ferroelectric.", "1/ε of titanates and KTaO₃ at room temperature, in r²SCAN+rVV10, PBEsol and the LDA: 5 values are off by a mean 46%, 61% and 32%, or with signs −43%, −61% and −12% (mark 20%). That misses. Scored again afterwards, with each polar cell's own permittivity: 5 values are off by a mean 36%, 42% and 32%, or with signs −33%, −41% and −12%.", "1/ε of rutile, titanates and BaZrO₃ under 50 K, in r²SCAN+rVV10, PBEsol and the LDA: 6 values are off by a mean 32%, 49% and 31%, or with signs −27%, −49% and −2.7% (mark 20%). That misses.", "1/ε between undoped oxides or their axes, in r²SCAN+rVV10, PBEsol and the LDA: 20 changes are off by 23%, 24% and 26% of their mean size (mark 50%); the sign is right in 20, 20 and 20 of 20 (mark 80%). That passes. Scored again afterwards, with each polar cell's own permittivity: 20 changes are off by 24%, 26% and 26% of their mean size; the sign is right in 20, 19 and 20 of 20.", "Whether a crystal, alloy or strained film is ferroelectric when cold, in r²SCAN+rVV10, PBEsol and the LDA: it's right in 17, 15 and 17 of 19 (mark 80%). That passes.", "Anatase's soft mode under strain, with no measurement on strained rutile, in r²SCAN+rVV10, PBEsol and the LDA: 3 changes are off by 113%, 121% and 62% of their mean size (mark 50%); the sign is right in 3, 3 and 3 of 3 (mark 100%). That misses.", "SrTiO₃'s permittivity between ±1 MV/cm at room temperature, from a fit that is probably extrapolated, and which of two directions in rutile a field lowers more, in r²SCAN+rVV10, PBEsol and the LDA: 1 value is off by 39%, 54% and 17%, or with signs 39%, 54% and 17% (mark 30%); the sign is right in 1, 1 and 1 of 1 (mark 100%). That misses.", "Undoped oxides' soft modes at room temperature, in r²SCAN+rVV10, PBEsol and the LDA: 11 values are off by a mean 17%, 27% and 15%, or with signs −14%, −27% and −9% (mark 15%). That misses.", "Lattice constants from rutile to RuO₂, IrO₂ and SnO₂, in r²SCAN+rVV10, PBEsol and the LDA: 6 changes are off by 10%, 17% and 16% of their mean size (mark 20%); the sign is right in 6, 6 and 6 of 6 (mark 100%). That passes.", "Undoped oxides' lattice constants at room temperature, in r²SCAN+rVV10, PBEsol and the LDA: 12 values are off by a mean 0.2%, 0.3% and 1.2%, or with signs −0.2%, −0.3% and −1.2% (mark 0.5%). That passes.", "Undoped oxides' optical permittivity, which for the first method is PBEsol's on its structure, in r²SCAN+rVV10, PBEsol and the LDA: 7 values are off by a mean 15%, 16% and 15%, or with signs 15%, 16% and 15% (mark 10%). That misses.", "Undoped oxides' gaps, mostly optical ones, in HSE06, the dielectric-dependent hybrid, r²SCAN+rVV10, PBEsol and the LDA: 18 values are off by a mean 8%, 6%, 29%, 42% and 40%, or with signs −2.6%, 3.0%, −29%, −42% and −40% (mark 10%); 11 changes are off by 38%, 20%, 38%, 48% and 43% of their mean size (mark 50%); the sign is right in 10, 11, 10, 9 and 10 of 11 (mark 80%). That passes.", "A ferroelectric cell's permittivity is that of one frozen domain. So a dopant or strain that makes it more polar can lower it here, and yet raise it at room temperature, by bringing the Curie point nearer. No such permittivity has a check against measurements.", "A finer k-mesh moved a soft mode's force constant by up to 0.1 eV/Å² in rutile, anatase and SrTiO₃, which is about 3% of a permittivity of 100, and 30% of one of 1,000. Equivalent axes can differ by as much. Four cases were repeated whole on finer meshes, which moved their gaps by under 1%.", "In the first 63 repeats in Quantum ESPRESSO, with other potentials, PBEsol's 1/ε differed by a median 3%. Soft crystals differed more: KTaO₃'s permittivity was about 330 here and 2,500 there, and BaO's 109 and 75.", "The learned potential slightly favours polar forms. Of the first 135 cells that were searched again from another seed, two ended lower, by 1 and 4 meV per formula unit. "], "static_permittivity_normal_to_the_film": {"r²SCAN+rVV10": 29.2, "PBEsol": 30.9, "LDA": 28.3}, "static_permittivity_along_a_b_c": {"r²SCAN+rVV10": [100, 100, 29.2], "PBEsol": [129, 129, 30.9], "LDA": [93.6, 93.6, 28.3]}, "mean_static_permittivity": {"r²SCAN+rVV10": 76.6, "PBEsol": 96.2, "LDA": 71.8}, "optical_permittivity_along_a_b_c": {"PBEsol on the r²SCAN+rVV10 structure": [5.56, 5.56, 5.24], "PBEsol": [5.55, 5.55, 5.25], "LDA": [5.57, 5.57, 5.27]}, "normal to the film": {"static_permittivity's_numerical_range": {"r²SCAN+rVV10": [28.8, 29.5], "PBEsol": [30.5, 31.3], "LDA": [27.9, 28.6]}, "permittivity_between_fields_of_±1_MV_per_cm": {"r²SCAN+rVV10": 29.2, "PBEsol": 30.9, "LDA": 28.3}, "polarisation_gained_in_each_field_uC_per_cm2": {"r²SCAN+rVV10": [2.5, 2.5], "PBEsol": [2.65, 2.65], "LDA": [2.42, 2.42]}, "energy_stored_in_each_field_J_per_cm3": {"r²SCAN+rVV10": [1.25, 1.25], "PBEsol": [1.33, 1.33], "LDA": [1.21, 1.21]}}, "soft_mode_along_a_b_c_per_cm": {"r²SCAN+rVV10": [141, 141, 198], "PBEsol": [96, 96, 189], "LDA": [103, 103, 199]}, "its_share_of_the_ions'_permittivity": {"r²SCAN+rVV10": [0.75, 0.75, 0.33], "PBEsol": [0.22, 0.22, 0.36], "LDA": [0.12, 0.12, 0.34]}, "the_cell's_lowest_and_highest_optical_vibration_per_cm": {"PBEsol": [60, 827]}, "gap_eV": {"r²SCAN+rVV10": 2.38, "PBEsol": 1.95, "LDA": 1.95, "HSE06": 3.51, "dielectric-dependent hybrid": 3.63}, "dielectric-dependent_hybrid's_share_of_exact_exchange": 0.183, "space_group": {"r²SCAN+rVV10": "I4/mmm", "PBEsol": "I4/mmm", "LDA": "I4/mmm"}, "a_b_c_A": {"r²SCAN+rVV10": [3.871, 3.871, 20.361], "PBEsol": [3.867, 3.867, 20.29], "LDA": [3.83, 3.83, 20.096]}, "angles_deg": {"r²SCAN+rVV10": [90.0, 90.0, 90.0], "PBEsol": [90.0, 90.0, 90.0], "LDA": [90.0, 90.0, 90.0]}, "volume_per_formula_unit_A3": {"r²SCAN+rVV10": 152.56, "PBEsol": 151.7, "LDA": 147.43}, "mean_polar_shift_of_Ti_along_a_b_c_A": {"r²SCAN+rVV10": [0.0, 0.0, 0.0], "PBEsol": [0.0, 0.0, 0.0], "LDA": [0.0, 0.0, 0.0]}, "mean_angle_at_the_anions_that_join_octahedra_deg": {"r²SCAN+rVV10": 178.6, "PBEsol": 178.5, "LDA": 178.5}, "as_a_film": {"normal_along_a_b_c": [0.0, 0.0, 1.0], "mean_stress_in_the_plane_GPa": {"r²SCAN+rVV10": -1.7, "PBEsol": -1.6, "LDA": -1.8}, "energy_over_the_stress-free_cell_meV_per_formula_unit": {"r²SCAN+rVV10": 7.7, "PBEsol": 7.5, "LDA": 7.5}}, "what_explains_them_in_r²SCAN+rVV10": {"by_element": {"Sr": {"mean_bond_A": 2.685, "shortest_bond_A": 2.477, "coordination": 9.8, "largest_shift_A": 0.02, "mean_PBEsol_born_charge_along_a_b_c_e": [2.44, 2.44, 2.68]}, "Ti": {"mean_bond_A": 1.947, "shortest_bond_A": 1.936, "coordination": 6.0, "largest_shift_A": 0.04, "mean_PBEsol_born_charge_along_a_b_c_e": [7.14, 7.14, 5.78]}, "O": {"largest_shift_A": 0.05, "mean_PBEsol_born_charge_along_a_b_c_e": [-3.09, -3.09, -2.8]}}, "framework's_bonds": {"ideal": 24, "lost": 0, "new": 0}, "valence_edge": {"over_the_mean_potential_at_the_oxygen_cores_eV": 122.01, "elements'_shares": {"O": 0.98}}, "conduction_edge": {"over_the_mean_potential_at_the_oxygen_cores_eV": 124.4, "elements'_shares": {"Ti": 0.94}}}, "changes": {"from": "Ruddlesden–Popper Sr₃Ti₂O₇, as a (001) film at 0% biaxial strain", "1000 over the static permittivity normal to the film": {"r²SCAN+rVV10": -1.5, "PBEsol": -1.6, "LDA": -1.7, "methods_agree_on_the_sign": "yes"}, "1000 over the mean static permittivity": {"r²SCAN+rVV10": 3.2, "PBEsol": 3.2, "LDA": 2.8, "methods_agree_on_the_sign": "yes"}, "the permittivity between fields of ±1 MV/cm normal to the film": {"r²SCAN+rVV10": 1.3, "PBEsol": 1.4, "LDA": 1.3, "methods_agree_on_the_sign": "yes"}, "the gap, in eV": {"r²SCAN+rVV10": 0.03, "PBEsol": 0.03, "LDA": 0.04, "HSE06": 0.04, "dielectric-dependent hybrid": 0.02, "methods_agree_on_the_sign": "too close to tell"}}, "r²SCAN+rVV10_structure": {"cell_A": [[3.871, 3.871, 0.0], [3.871, -3.871, 0.0], [-1.936, -1.936, -10.18]], "fractional_positions": {"Sr": "0.1847 0.5000 0.3694; 0.0000 0.5000 0.0000; 0.6847 0.0000 0.3694; 0.3153 0.0000 0.6306; 0.5000 0.0000 0.0000; 0.8153 0.5000 0.6306", "Ti": "0.4025 0.5000 0.8051; 0.0975 0.0000 0.1949; 0.9025 0.0000 0.8051; 0.5975 0.5000 0.1949", "O": "0.1539 0.2500 0.8079; 0.1539 0.7500 0.8079; 0.3063 0.5000 0.6126; 0.3461 0.2500 0.1921; 0.6539 0.2500 0.8079; 0.1937 0.0000 0.3874; 0.8063 0.0000 0.6126; 0.0000 0.0000 0.0000; 0.3461 0.7500 0.1921; 0.6539 0.7500 0.8079; 0.8461 0.7500 0.1921; 0.8461 0.2500 0.1921; 0.6937 0.5000 0.3874; 0.5000 0.5000 0.0000"}}, "run_times": ["a search with the learned potential PET-MAD, 2 runs (24 atoms): 64 to 75 s each on 16 vCPUs (AMD EPYC).", "PBEsol relaxation in VASP, 4 runs (24 atoms): 182 to 430 s each on 16 vCPUs (AMD EPYC, Intel Xeon).", "PBEsol forces on displaced atoms in VASP, 4 runs (24 atoms): 737 to 1,271 s each on 16 vCPUs (AMD EPYC).", "r²SCAN+rVV10 relaxation in VASP, 2 runs (24 atoms): 852 to 973 s each on 16 vCPUs (AMD EPYC).", "PBEsol permittivity and Born charges by perturbation theory in VASP, 3 runs (24 atoms): 1,059 to 2,142 s each on 16 vCPUs (AMD EPYC).", "r²SCAN+rVV10 forces on displaced atoms in VASP, 7 runs (24 atoms): 719 to 2,254 s each on 16 vCPUs (AMD EPYC).", "r²SCAN+rVV10 relaxation under constant forces in VASP (24 atoms): 1,551 s on 16 vCPUs (AMD EPYC).", "r²SCAN+rVV10 levels on a fine mesh in VASP (24 atoms): 277 s on 16 vCPUs (Intel Xeon).", "PBEsol relaxation under constant forces in VASP (24 atoms): 201 s on 16 vCPUs (Intel Xeon).", "PBEsol levels on a fine mesh in VASP, 3 runs (24 atoms): 137 to 224 s each on 16 vCPUs (AMD EPYC, Intel Xeon).", "LDA relaxation in VASP, 2 runs (24 atoms): 263 to 529 s each on 16 vCPUs (AMD EPYC, Intel Xeon).", "LDA forces on displaced atoms in VASP, 3 runs (24 atoms): 340 to 796 s each on 16 vCPUs (AMD EPYC).", "LDA permittivity and Born charges by perturbation theory in VASP (24 atoms): 1,586 s on 16 vCPUs (AMD EPYC).", "LDA relaxation under constant forces in VASP (24 atoms): 302 s on 16 vCPUs (AMD EPYC).", "LDA levels on a fine mesh in VASP (24 atoms): 166 s on 16 vCPUs (AMD EPYC).", "HSE06 single point in VASP, 2 runs (24 atoms): 593 to 685 s each on 32 vCPUs (AMD EPYC).", "dielectric-dependent hybrid single point in VASP (24 atoms): 516 s on 32 vCPUs (Intel Xeon)."]}